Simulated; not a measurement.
{"material": "amorphous Al₀.₉Ho₀.₁O₁.₅ on Si", "family": "amorphous insulators on silicon, germanium and other cubic channels", "design": {"channel": "Si", "host": "Al", "guest": "Ho", "share": 0.1, "nitrogen": 0}, "what": "one periodic stack of amorphous Al₀.₉Ho₀.₁O₁.₅ and Si(001), with two interfaces", "formula": "Al47Ho5O94Si88", "method": "A stack is periodic, with two abrupt interfaces on Si(001), and has no native oxide, interlayer, hydrogen or fixed charge. The insulator has just enough extra anions to take the electrons of the faces' cut bonds. The insulator was melted and quenched between the faces by the learned potential PET-MAD, with every mass set to 25 u, under restraints that keep the channel whole, its back bonds free of anions, the anions apart and the film unpolarised. Then r²SCAN relaxed it for up to about eight steps at one k-point, with the channel's inner planes held, and lined up the two sides by the potentials at their atoms. The insulator's edges are medians over 6 cells of the glass alone, which PET-MAD quenched and r²SCAN relaxed. They are from PBE0 with 1/ε∞ of exact exchange, in one snapshot of PET-MAD's zero-point and 300 K vibrations. The channel's edges are HSE06's at r²SCAN's lattice, with the valence edge raised as spin–orbit coupling raises r²SCAN's. The code is our DFT code, but for the channel's lattice and spin–orbit shift and the glass's ε∞, which are VASP's.", "check_against_measurements": {"summary": "This method failed its check, against internal photoemission from one group on 12 channels and photoemission from seven groups on silicon. Between channels, a change in the insulator's conduction edge over the channel's valence edge was 0.68 eV off (root mean square), where 0.5 was allowed and predicting no change gives 0.70. A change of insulator was 0.69 eV off for electrons, against 0.64, and 0.87 for holes, against 0.92. Without silica, both were about twice as far off as predicting no change. Against internal photoemission, the conduction edges of insulators other than silica lay 0.5 eV too low on silicon, on average, and 0.5 eV too high on germanium. Barriers for holes were 0.7 eV too high on average, and Al₂O₃'s and HfO₂'s on silicon 0.9 to 2.3 eV too high. Nine of the alloy channels weren't compared, SiGe among them. The channel's gap, which the barrier for electrons subtracts, is unchecked, as are the density, the permittivity and the bonds.", "properties": {}}, "known_limit": "Where our DFT code holds a lanthanide's 4f shell in the core, it uses pslibrary's PAW files with an added f projector. That projector was set by agreement with VASP, so a repeat in VASP isn't wholly independent.", "caveats": ["The potential feels no long-range field, and it sets where the ions near the interface end up, and so the interface's dipole. Melting eight pairs again in r²SCAN moved their mean barriers by up to 0.7 eV, and the standard errors leave that out.", "A stack has a gap if r²SCAN gives it over 0.3 eV at its one k-point. The others are averaged in, and the mean is unsound if they are the majority.", "The learned potential treated Ho as Y. DFT has Ho with its 4f shell in the core, so the edges leave out any 4f levels.", "By our own rule, a cell is partly crystallised if its cations' strongest Bragg peak is over half a perfect crystal's. Glassy ones have 0.15 to 0.4 of it, and some lie between.", "The hybrid's gaps of these glasses can miss those of real films by about 2 eV either way. Silica's is 9.9 eV against a measured 8.9 (Afanas'ev and Stesmans, 2000)."], "why_null": "On silicon, melts by this potential put the conduction edges of Al₂O₃, AlN and ZrO₂ 0.9 to 1.7 eV below those from internal photoemission, so such melts' barriers are left null where the cations are mostly Al or mostly Zr.", "against_photoemission": "This very pair wasn't compared. In the check's Al₂O₃ on Si, the insulator's conduction edge over the channel's valence edge is 1.37 eV below the median of 4 series of measurements (whose values span 0.6 eV), and the barrier for holes is 1.87 eV above the median of 6 series of measurements (whose values span 1.0 eV). This design may miss by another amount.", "this_stack": {"electron_barrier_ev": null, "hole_barrier_ev": null, "r2scan_gap_at_one_k_point_ev": 1.276}, "mean_of_all_stacks": {"electron_barrier_ev": null, "hole_barrier_ev": null, "percent_with_a_gap": 80.0}, "partly_crystallised": false, "strongest_bragg_peak_of_the_cations": 0.184, "mean_atom_of_the_channel_faces": {"bonds_to_insulator_anions": 2.0, "bonds_to_insulator_cations": 0.0, "bonds_along_the_face": 0.0, "share_with_under_four_bonds": 0.0}, "largest_force_left_ev_angstrom": 0.059, "quench_ps": 13.8, "structure_from_learned_potential": {"lattice_angstrom": [[10.88, 0.0, 0.0], [0.0, 10.88, 0.0], [0.0, 0.0, 31.478]], "sites_fractional": [["Si", 0.9792, 0.9994, 0.4288], ["Si", 0.278, 0.2897, 0.4337], ["Si", 0.028, 0.5363, 0.4314], ["Si", 0.2449, 0.7313, 0.432], ["Si", 0.534, 0.0189, 0.4362], ["Si", 0.7301, 0.2347, 0.4306], ["Si", 0.4909, 0.4893, 0.4324], ["Si", 0.7867, 0.7794, 0.4345], ["Si", 0.1311, 0.3851, 0.3896], ["Si", 0.3813, 0.1291, 0.3947], ["Si", 0.1339, 0.8838, 0.3924], ["Si", 0.3803, 0.6252, 0.3877], ["Si", 0.6249, 0.3772, 0.3884], ["Si", 0.8711, 0.1327, 0.3857], ["Si", 0.6335, 0.8774, 0.3912], ["Si", 0.8814, 0.6346, 0.3888], ["Si", 0.0047, 0.2566, 0.3462], ["Si", 0.2563, 0.0067, 0.3482], ["Si", 0.0076, 0.7584, 0.3462], ["Si", 0.2534, 0.5041, 0.3444], ["Si", 0.4999, 0.2501, 0.3464], ["Si", 0.7507, 0.0001, 0.3446], ["Si", 0.5054, 0.7542, 0.3468], ["Si", 0.7536, 0.5038, 0.3469], ["Si", 0.125, 0.125, 0.3024], ["Si", 0.375, 0.375, 0.3024], ["Si", 0.125, 0.625, 0.3024], ["Si", 0.375, 0.875, 0.3024], ["Si", 0.625, 0.125, 0.3024], ["Si", 0.875, 0.375, 0.3024], ["Si", 0.625, 0.625, 0.3024], ["Si", 0.875, 0.875, 0.3024], ["Si", 0.0, 0.0, 0.2592], ["Si", 0.25, 0.25, 0.2592], ["Si", 0.0, 0.5, 0.2592], ["Si", 0.25, 0.75, 0.2592], ["Si", 0.5, 0.0, 0.2592], ["Si", 0.75, 0.25, 0.2592], ["Si", 0.5, 0.5, 0.2592], ["Si", 0.75, 0.75, 0.2592], ["Si", 0.125, 0.375, 0.216], ["Si", 0.375, 0.125, 0.216], ["Si", 0.125, 0.875, 0.216], ["Si", 0.375, 0.625, 0.216], ["Si", 0.625, 0.375, 0.216], ["Si", 0.875, 0.125, 0.216], ["Si", 0.625, 0.875, 0.216], ["Si", 0.875, 0.625, 0.216], ["Si", 0.0, 0.25, 0.1728], ["Si", 0.25, 0.0, 0.1728], ["Si", 0.0, 0.75, 0.1728], ["Si", 0.25, 0.5, 0.1728], ["Si", 0.5, 0.25, 0.1728], ["Si", 0.75, 0.0, 0.1728], ["Si", 0.5, 0.75, 0.1728], ["Si", 0.75, 0.5, 0.1728], ["Si", 0.125, 0.125, 0.1296], ["Si", 0.375, 0.375, 0.1296], ["Si", 0.125, 0.625, 0.1296], ["Si", 0.375, 0.875, 0.1296], ["Si", 0.625, 0.125, 0.1296], ["Si", 0.875, 0.375, 0.1296], ["Si", 0.625, 0.625, 0.1296], ["Si", 0.875, 0.875, 0.1296], ["Si", 0.996, 0.0019, 0.0886], ["Si", 0.2399, 0.2552, 0.0859], ["Si", 0.9971, 0.5015, 0.0846], ["Si", 0.2492, 0.7491, 0.0854], ["Si", 0.4944, 0.004, 0.0848], ["Si", 0.7452, 0.2527, 0.0832], ["Si", 0.5071, 0.4945, 0.086], ["Si", 0.7441, 0.7548, 0.0874], ["Si", 0.1143, 0.3753, 0.0387], ["Si", 0.3586, 0.1264, 0.0427], ["Si", 0.1115, 0.8742, 0.0451], ["Si", 0.3817, 0.62, 0.0453], ["Si", 0.6211, 0.3749, 0.0349], ["Si", 0.8726, 0.1195, 0.0436], ["Si", 0.6181, 0.8737, 0.0427], ["Si", 0.8605, 0.6249, 0.0442], ["Si", 0.0015, 0.2255, 0.9959], ["Si", 0.2061, 0.0192, 0.0018], ["Si", 0.9612, 0.7706, 0.0036], ["Si", 0.2696, 0.4869, 0.0021], ["Si", 0.4552, 0.268, 0.9975], ["Si", 0.7611, 0.9803, 0.001], ["Si", 0.5133, 0.7303, 0.9991], ["Si", 0.7299, 0.5325, 0.9926], ["O", 0.1019, 0.0511, 0.8616], ["Al", 0.7807, 0.7905, 0.6241], ["Al", 0.4251, 0.0611, 0.7736], ["Al", 0.861, 0.4078, 0.5032], ["O", 0.3227, 0.5754, 0.8767], ["O", 0.1081, 0.5096, 0.807], ["O", 0.2084, 0.787, 0.903], ["Al", 0.9887, 0.9002, 0.7672], ["Al", 0.6976, 0.1179, 0.7368], ["O", 0.3959, 0.9038, 0.7623], ["O", 0.2405, 0.3739, 0.8537], ["O", 0.5856, 0.7579, 0.7366], ["O", 0.6342, 0.1284, 0.4478], ["O", 0.1316, 0.6385, 0.446], ["Al", 0.6031, 0.34, 0.8713], ["Al", 0.817, 0.972, 0.6855], ["Al", 0.3654, 0.6416, 0.6663], ["O", 0.1156, 0.1313, 0.9864], ["O", 0.7153, 0.0558, 0.9605], ["Al", 0.0079, 0.3267, 0.5882], ["Ho", 0.8761, 0.3291, 0.8076], ["O", 0.7746, 0.5209, 0.5287], ["Al", 0.611, 0.1296, 0.9294], ["O", 0.8447, 0.0041, 0.5433], ["O", 0.3675, 0.1253, 0.5973], ["O", 0.2647, 0.396, 0.756], ["Al", 0.1518, 0.9496, 0.9051], ["O", 0.0668, 0.8518, 0.5212], ["Al", 0.2501, 0.88, 0.6363], ["Al", 0.1378, 0.669, 0.9323], ["O", 0.333, 0.1095, 0.8183], ["Al", 0.6126, 0.8728, 0.8664], ["Ho", 0.2227, 0.8857, 0.7265], ["Al", 0.5193, 0.0888, 0.6085], ["O", 0.8425, 0.1305, 0.8645], ["Al", 0.6915, 0.846, 0.7721], ["Al", 0.5045, 0.8001, 0.5895], ["O", 0.5608, 0.0544, 0.8804], ["O", 0.9274, 0.4752, 0.7431], ["O", 0.3195, 0.7618, 0.4749], ["O", 0.4091, 0.652, 0.8011], ["O", 0.086, 0.2369, 0.8005], ["O", 0.8917, 0.3833, 0.8768], ["O", 0.8136, 0.7724, 0.6796], ["Al", 0.3742, 0.314, 0.7279], ["O", 0.522, 0.3651, 0.7284], ["O", 0.9121, 0.9239, 0.8133], ["Al", 0.4061, 0.1113, 0.8708], ["O", 0.97, 0.5064, 0.4785], ["O", 0.9761, 0.3159, 0.5318], ["O", 0.1552, 0.2657, 0.6062], ["Al", 0.6, 0.451, 0.693], ["O", 0.004, 0.0777, 0.4746], ["Al", 0.359, 0.8501, 0.9182], ["Al", 0.7464, 0.2297, 0.64], ["O", 0.3223, 0.6975, 0.7179], ["Al", 0.6979, 0.1152, 0.8194], ["O", 0.8584, 0.6639, 0.8821], ["Ho", 0.122, 0.5448, 0.7353], ["Al", 0.8458, 0.2503, 0.9056], ["O", 0.0893, 0.3876, 0.687], ["O", 0.2482, 0.538, 0.6464], ["Al", 0.2047, 0.368, 0.6498], ["O", 0.8067, 0.7274, 0.7787], ["O", 0.6201, 0.6335, 0.9805], ["O", 0.5555, 0.7251, 0.5374], ["Al", 0.1758, 0.5299, 0.8577], ["O", 0.0705, 0.5559, 0.8983], ["O", 0.1282, 0.9854, 0.7749], ["O", 0.892, 0.2772, 0.6218], ["O", 0.3785, 0.7742, 0.6315], ["O", 0.6611, 0.9453, 0.8165], ["O", 0.4648, 0.8012, 0.8788], ["Al", 0.4418, 0.8157, 0.5053], ["O", 0.3626, 0.3813, 0.9799], ["O", 0.7797, 0.5141, 0.8087], ["O", 0.1367, 0.6907, 0.5772], ["O", 0.8159, 0.5061, 0.9513], ["O", 0.3858, 0.3882, 0.4476], ["O", 0.5134, 0.5813, 0.6746], ["Al", 0.9881, 0.7728, 0.6909], ["O", 0.3307, 0.2909, 0.672], ["O", 0.1838, 0.9508, 0.5929], ["O", 0.5773, 0.9507, 0.5832], ["O", 0.3606, 0.8378, 0.5531], ["Al", 0.4732, 0.6513, 0.8518], ["O", 0.3568, 0.1502, 0.7333], ["O", 0.2187, 0.5816, 0.9672], ["O", 0.5209, 0.0948, 0.6636], ["Al", 0.7345, 0.0157, 0.581], ["O", 0.8866, 0.8897, 0.4449], ["Ho", 0.9026, 0.4416, 0.6703], ["O", 0.6246, 0.7502, 0.6307], ["O", 0.8534, 0.8657, 0.9811], ["Al", 0.9915, 0.9931, 0.5254], ["O", 0.4848, 0.1796, 0.9576], ["Al", 0.1633, 0.0977, 0.8131], ["Al", 0.807, 0.5737, 0.7578], ["Al", 0.6596, 0.6224, 0.5086], ["Al", 0.908, 0.522, 0.9055], ["O", 0.7226, 0.955, 0.7314], ["Al", 0.9418, 0.0023, 0.8598], ["Al", 0.7741, 0.6593, 0.8341], ["O", 0.6679, 0.1592, 0.597], ["O", 0.7191, 0.5605, 0.71], ["Al", 0.183, 0.3616, 0.8019], ["O", 0.6799, 0.2773, 0.8295], ["O", 0.7974, 0.302, 0.4697], ["O", 0.5733, 0.1199, 0.7736], ["O", 0.3179, 0.9989, 0.8951], ["O", 0.6847, 0.2706, 0.9145], ["O", 0.1025, 0.1094, 0.5441], ["O", 0.4994, 0.943, 0.4786], ["Al", 0.1967, 0.8265, 0.5547], ["O", 0.7649, 0.7231, 0.4822], ["O", 0.5324, 0.4877, 0.8688], ["Al", 0.3712, 0.1283, 0.6763], ["O", 0.698, 0.3717, 0.6592], ["Ho", 0.9571, 0.6703, 0.5334], ["O", 0.0055, 0.6185, 0.6719], ["O", 0.2162, 0.9402, 0.9587], ["O", 0.9944, 0.7184, 0.9546], ["O", 0.9367, 0.2494, 0.9506], ["O", 0.9845, 0.9124, 0.9046], ["O", 0.7366, 0.8683, 0.9], ["Al", 0.2117, 0.1154, 0.5865], ["Al", 0.8693, 0.8055, 0.9194], ["O", 0.0548, 0.7552, 0.7445], ["O", 0.4489, 0.2716, 0.8775], ["O", 0.8648, 0.722, 0.5864], ["O", 0.771, 0.1361, 0.686], ["O", 0.1367, 0.7961, 0.6627], ["O", 0.2004, 0.257, 0.4762], ["O", 0.6277, 0.7179, 0.8373], ["Al", 0.1052, 0.6111, 0.6249], ["Al", 0.4347, 0.7416, 0.7584], ["Al", 0.3819, 0.4213, 0.8758], ["O", 0.8042, 0.1611, 0.7758], ["Al", 0.6412, 0.696, 0.6868], ["O", 0.0232, 0.4813, 0.6037], ["O", 0.9622, 0.9344, 0.7093], ["O", 0.4379, 0.8015, 0.9631], ["Al", 0.0716, 0.2107, 0.5017], ["O", 0.5603, 0.5548, 0.4716], ["O", 0.2746, 0.0001, 0.6716], ["O", 0.7998, 0.9528, 0.6286]]}, "structure_after_r2scan": {"lattice_angstrom": [[10.88, 0.0, 0.0], [0.0, 10.88, 0.0], [0.0, 0.0, 31.478]], "sites_fractional": [["Si", 0.9754, 0.9947, 0.4273], ["Si", 0.2781, 0.2863, 0.4334], ["Si", 0.0268, 0.5308, 0.4311], ["Si", 0.2358, 0.7323, 0.4362], ["Si", 0.5318, 0.0119, 0.435], ["Si", 0.7257, 0.2272, 0.431], ["Si", 0.488, 0.4854, 0.4319], ["Si", 0.7872, 0.7739, 0.4336], ["Si", 0.1315, 0.382, 0.3897], ["Si", 0.3803, 0.1259, 0.3948], ["Si", 0.1326, 0.8822, 0.393], ["Si", 0.3759, 0.6276, 0.3907], ["Si", 0.6236, 0.3738, 0.389], ["Si", 0.8683, 0.1306, 0.3855], ["Si", 0.6331, 0.8728, 0.3908], ["Si", 0.8813, 0.6296, 0.3884], ["Si", 0.0032, 0.2549, 0.3462], ["Si", 0.2552, 0.0049, 0.348], ["Si", 0.0069, 0.7563, 0.3462], ["Si", 0.2527, 0.5052, 0.3451], ["Si", 0.4987, 0.2481, 0.3463], ["Si", 0.7493, 0.9978, 0.3443], ["Si", 0.5022, 0.7517, 0.3471], ["Si", 0.7516, 0.5007, 0.3467], ["Si", 0.125, 0.125, 0.3024], ["Si", 0.375, 0.375, 0.3024], ["Si", 0.125, 0.625, 0.3024], ["Si", 0.375, 0.875, 0.3024], ["Si", 0.625, 0.125, 0.3024], ["Si", 0.875, 0.375, 0.3024], ["Si", 0.625, 0.625, 0.3024], ["Si", 0.875, 0.875, 0.3024], ["Si", 0.0, 0.0, 0.2592], ["Si", 0.25, 0.25, 0.2592], ["Si", 0.0, 0.5, 0.2592], ["Si", 0.25, 0.75, 0.2592], ["Si", 0.5, 0.0, 0.2592], ["Si", 0.75, 0.25, 0.2592], ["Si", 0.5, 0.5, 0.2592], ["Si", 0.75, 0.75, 0.2592], ["Si", 0.125, 0.375, 0.216], ["Si", 0.375, 0.125, 0.216], ["Si", 0.125, 0.875, 0.216], ["Si", 0.375, 0.625, 0.216], ["Si", 0.625, 0.375, 0.216], ["Si", 0.875, 0.125, 0.216], ["Si", 0.625, 0.875, 0.216], ["Si", 0.875, 0.625, 0.216], ["Si", 0.0, 0.25, 0.1728], ["Si", 0.25, 0.0, 0.1728], ["Si", 0.0, 0.75, 0.1728], ["Si", 0.25, 0.5, 0.1728], ["Si", 0.5, 0.25, 0.1728], ["Si", 0.75, 0.0, 0.1728], ["Si", 0.5, 0.75, 0.1728], ["Si", 0.75, 0.5, 0.1728], ["Si", 0.125, 0.125, 0.1296], ["Si", 0.375, 0.375, 0.1296], ["Si", 0.125, 0.625, 0.1296], ["Si", 0.375, 0.875, 0.1296], ["Si", 0.625, 0.125, 0.1296], ["Si", 0.875, 0.375, 0.1296], ["Si", 0.625, 0.625, 0.1296], ["Si", 0.875, 0.875, 0.1296], ["Si", 0.9984, 0.9987, 0.0881], ["Si", 0.2438, 0.2518, 0.0858], ["Si", 0.9991, 0.501, 0.0854], ["Si", 0.2517, 0.7467, 0.0854], ["Si", 0.4976, 0.0013, 0.0849], ["Si", 0.7466, 0.2508, 0.0835], ["Si", 0.5091, 0.4931, 0.0858], ["Si", 0.7468, 0.7531, 0.0872], ["Si", 0.1181, 0.3763, 0.0402], ["Si", 0.3636, 0.1218, 0.0424], ["Si", 0.1172, 0.8711, 0.0442], ["Si", 0.3844, 0.619, 0.0449], ["Si", 0.6252, 0.3722, 0.0345], ["Si", 0.873, 0.1173, 0.0438], ["Si", 0.6222, 0.8727, 0.0419], ["Si", 0.8655, 0.6235, 0.0442], ["Si", 0.0047, 0.2283, 0.9994], ["Si", 0.2079, 0.0203, 0.0015], ["Si", 0.9673, 0.7671, 0.0028], ["Si", 0.2762, 0.4805, 0.0027], ["Si", 0.4628, 0.261, 0.9973], ["Si", 0.7676, 0.9762, 0.9998], ["Si", 0.5185, 0.7276, 0.9993], ["Si", 0.7353, 0.5307, 0.9933], ["O", 0.1195, 0.033, 0.8578], ["Al", 0.7895, 0.7717, 0.6217], ["Al", 0.4235, 0.043, 0.7676], ["Al", 0.8605, 0.3972, 0.5031], ["O", 0.3286, 0.5621, 0.8729], ["O", 0.1155, 0.4982, 0.8038], ["O", 0.2212, 0.7776, 0.9041], ["Al", 0.9997, 0.8863, 0.7638], ["Al", 0.7044, 0.0964, 0.7357], ["O", 0.3958, 0.8866, 0.757], ["O", 0.2422, 0.3605, 0.8514], ["O", 0.5906, 0.7428, 0.7333], ["O", 0.6295, 0.1214, 0.449], ["O", 0.1239, 0.6366, 0.4489], ["Al", 0.6073, 0.3248, 0.87], ["Al", 0.8248, 0.9544, 0.683], ["Al", 0.3715, 0.6242, 0.6635], ["O", 0.121, 0.138, 0.9905], ["O", 0.7216, 0.0461, 0.958], ["Al", 0.0144, 0.3082, 0.5863], ["Ho", 0.8776, 0.296, 0.8112], ["O", 0.7748, 0.5113, 0.5281], ["Al", 0.6187, 0.1223, 0.9269], ["O", 0.8501, 0.988, 0.542], ["O", 0.372, 0.1101, 0.597], ["O", 0.2697, 0.3788, 0.7536], ["Al", 0.1644, 0.9386, 0.903], ["O", 0.0662, 0.8397, 0.5164], ["Al", 0.2548, 0.8615, 0.6287], ["Al", 0.1459, 0.6587, 0.9316], ["O", 0.3405, 0.0938, 0.8142], ["Al", 0.6286, 0.8383, 0.8629], ["Ho", 0.2272, 0.8693, 0.7196], ["Al", 0.5261, 0.0735, 0.607], ["O", 0.8736, 0.1307, 0.8662], ["Al", 0.6993, 0.8248, 0.7683], ["Al", 0.5119, 0.785, 0.5887], ["O", 0.577, 0.0568, 0.8733], ["O", 0.9377, 0.4622, 0.7378], ["O", 0.2963, 0.7639, 0.4838], ["O", 0.4225, 0.6403, 0.7982], ["O", 0.0901, 0.2208, 0.7986], ["O", 0.8974, 0.376, 0.8774], ["O", 0.8216, 0.7537, 0.6773], ["Al", 0.3758, 0.2964, 0.7238], ["O", 0.5246, 0.3455, 0.726], ["O", 0.9261, 0.9128, 0.8107], ["Al", 0.4154, 0.0983, 0.8662], ["O", 0.9679, 0.4958, 0.4778], ["O", 0.9765, 0.3046, 0.5307], ["O", 0.1604, 0.2464, 0.6041], ["Al", 0.6053, 0.4326, 0.6914], ["O", 0.0047, 0.0705, 0.473], ["Al", 0.375, 0.8349, 0.9146], ["Al", 0.7547, 0.2138, 0.6393], ["O", 0.3252, 0.6793, 0.7148], ["Al", 0.6773, 0.0932, 0.8179], ["O", 0.8704, 0.6525, 0.8797], ["Ho", 0.128, 0.5281, 0.7315], ["Al", 0.8577, 0.2443, 0.9075], ["O", 0.0986, 0.3724, 0.6853], ["O", 0.2543, 0.5246, 0.6426], ["Al", 0.2078, 0.3564, 0.6457], ["O", 0.8112, 0.705, 0.7772], ["O", 0.6249, 0.6306, 0.9808], ["O", 0.562, 0.7145, 0.5362], ["Al", 0.1795, 0.5176, 0.855], ["O", 0.0789, 0.5469, 0.8971], ["O", 0.1396, 0.9713, 0.7696], ["O", 0.9006, 0.2588, 0.621], ["O", 0.3871, 0.7583, 0.6305], ["O", 0.6627, 0.9176, 0.8137], ["O", 0.4784, 0.7809, 0.8764], ["Al", 0.4459, 0.805, 0.5058], ["O", 0.3679, 0.3734, 0.9812], ["O", 0.7956, 0.4885, 0.8064], ["O", 0.1432, 0.6741, 0.5706], ["O", 0.8203, 0.5063, 0.9513], ["O", 0.3842, 0.3852, 0.4488], ["O", 0.5191, 0.5628, 0.6723], ["Al", 0.995, 0.7553, 0.6872], ["O", 0.334, 0.2784, 0.6681], ["O", 0.1893, 0.9326, 0.5851], ["O", 0.585, 0.9359, 0.5824], ["O", 0.3722, 0.8251, 0.5547], ["Al", 0.4822, 0.6308, 0.849], ["O", 0.3554, 0.1324, 0.7279], ["O", 0.2265, 0.5706, 0.966], ["O", 0.5232, 0.0796, 0.6619], ["Al", 0.7406, 0.0011, 0.5796], ["O", 0.8841, 0.8858, 0.4449], ["Ho", 0.9149, 0.4264, 0.6673], ["O", 0.633, 0.7317, 0.6285], ["O", 0.8618, 0.8628, 0.9806], ["Al", 0.9961, 0.9816, 0.5233], ["O", 0.4963, 0.1751, 0.9569], ["Al", 0.172, 0.0821, 0.8085], ["Al", 0.8157, 0.5509, 0.7552], ["Al", 0.6633, 0.6128, 0.5071], ["Al", 0.9157, 0.5136, 0.9059], ["O", 0.7323, 0.9353, 0.7291], ["Al", 0.9566, 0.994, 0.8571], ["Al", 0.7885, 0.6336, 0.8315], ["O", 0.675, 0.1441, 0.5964], ["O", 0.7221, 0.543, 0.7091], ["Al", 0.1854, 0.3478, 0.7992], ["O", 0.6803, 0.2565, 0.8285], ["O", 0.7939, 0.2905, 0.4709], ["O", 0.5732, 0.0966, 0.7703], ["O", 0.337, 0.9833, 0.893], ["O", 0.6941, 0.2623, 0.9129], ["O", 0.1038, 0.0998, 0.5419], ["O", 0.4941, 0.9297, 0.4762], ["Al", 0.2078, 0.8053, 0.544], ["O", 0.7701, 0.7143, 0.4815], ["O", 0.5358, 0.4706, 0.8664], ["Al", 0.3698, 0.1141, 0.6695], ["O", 0.7076, 0.3552, 0.6586], ["Ho", 0.9576, 0.6657, 0.5276], ["O", 0.014, 0.6022, 0.6684], ["O", 0.2117, 0.9516, 0.9566], ["O", 0.002, 0.7114, 0.9539], ["O", 0.9413, 0.2544, 0.9539], ["O", 0.9956, 0.9004, 0.9012], ["O", 0.7451, 0.856, 0.8986], ["Al", 0.2163, 0.0978, 0.5833], ["Al", 0.8808, 0.795, 0.9165], ["O", 0.0636, 0.7405, 0.7408], ["O", 0.451, 0.2584, 0.8757], ["O", 0.8783, 0.7036, 0.5851], ["O", 0.7781, 0.1182, 0.6851], ["O", 0.141, 0.7784, 0.6563], ["O", 0.2015, 0.251, 0.4759], ["O", 0.6417, 0.6863, 0.8384], ["Al", 0.112, 0.6008, 0.6202], ["Al", 0.4384, 0.7264, 0.7543], ["Al", 0.3844, 0.4068, 0.8726], ["O", 0.8015, 0.1347, 0.7778], ["Al", 0.6471, 0.6765, 0.6842], ["O", 0.037, 0.4597, 0.604], ["O", 0.9706, 0.9181, 0.7059], ["O", 0.4445, 0.7971, 0.9621], ["Al", 0.0717, 0.2018, 0.4999], ["O", 0.5575, 0.5525, 0.471], ["O", 0.2748, 0.9829, 0.6651], ["O", 0.8058, 0.9348, 0.6267]]}, "definitions": "The barrier for holes is the channel's valence edge less the insulator's, and that for electrons is the insulator's conduction edge less the channel's. By our own rule, the glass's valence edge passes over one filled level for every 20 anions, which in oxides usually puts it 0.2 to 0.7 eV under the highest, and with nitrogen can put it further. Its conduction edge passes over up to as many empty levels that are spread over fewer than ten atoms.", "run_times": ["r²SCAN and HSE06 on the channel's crystal in our DFT code (8 atoms): 26 s on 16 vCPUs (Intel Xeon).", "melt, quench and vibrations of the glass with PET-MAD, 6 runs (120 atoms): 2,425 to 4,408 s each on 4 vCPUs (AMD EPYC).", "r²SCAN relaxation of the glass in our DFT code, 6 runs (120 atoms): 76 to 588 s each on 16 vCPUs (AMD EPYC, Intel Xeon).", "levels of the glass in our DFT code, once with HSE06 and twice with dielectric-dependent PBE0, 6 runs (120 atoms): 117 to 457 s each on 16 vCPUs (AMD EPYC, Intel Xeon).", "melt and quench of the insulator on the channel with PET-MAD, 10 runs (234 atoms): 1,118 to 1,549 s each on 16 vCPUs (AMD EPYC).", "r²SCAN relaxation of the stack in our DFT code, 10 runs (234 atoms): 147 to 346 s each on 16 vCPUs (Intel Xeon)."]}